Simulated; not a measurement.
{"formula": "Fe2SiO4", "space_group": "Pnma", "property": "formation and cohesive energy", "units": {"formation energy": "eV per atom", "cohesive energy": "eV per atom"}, "notes": ["The measured volume is a single paper's, mostly at room temperature, and other papers' can differ from it by 1 or 2%.", "These energies are for 0 K, without zero-point motion, and without spin–orbit coupling unless their method names it.", "The starting structure is a measured one from the Crystallography Open Database, with 28 atoms in the primitive cell.", "The ground states with a U are in r²SCAN+U (U = 2.5 eV on Fe) and PBE+U (U = 3.5 eV on Fe).", "Each ground state has the lowest of a few collinear magnetic orders, which needn't be the real crystal's.", "A method without structure_from relaxed the crystal itself. Its time sums all of its runs on this crystal, with any search of magnetic orders. A method with structure_from starts from that ground state, whose runs its time leaves out, and so does one with relaxed_again_from, which then relaxes the crystal by its own method. Runs on elements and free atoms, which many crystals share, are mostly left out too. Machines differ, so like runs' times can differ severalfold. K-points are counted before symmetry."], "notes_on_several_methods": [{"methods": ["LDA", "BLYP", "PBE", "PBEsol", "BEEF-vdW", "optB88-vdW", "PBE+D3", "rev-vdW-DF2", "revPBE+D3", "rVV10", "vdW-DF-cx", "vdW-DF2", "vdW-DF3-opt2"], "note": "The ground state's runs didn't search the filling of the open d or f shell, so a state of lower energy, perhaps with a gap, may have been missed."}], "caution": "Some of these results are doubtful; see the notes after them.", "calculated": {"the local density approximation": [{"method": "LDA", "program": "our DFT code", "notes": ["Its PAW files were made for PBE, and in tests two programs' LDA formation energies typically differed by 0.01 eV per atom, and by 0.02 in oxides."], "values": {"formation energy": -1.818}, "volume_above_measured_percent": -10.1, "magnetic_order": "antiferromagnetic", "vCPU_hours": 10, "longest_run": "Our DFT code, LDA relaxation (28 atoms, 144 k-points, spin-polarised, 13 steps): 5.0 min on 16 vCPUs (AMD EPYC)"}], "GGAs": [{"method": "BLYP", "program": "our DFT code", "values": {"formation energy": -1.758}, "volume_above_measured_percent": 4.1, "magnetic_order": "ferrimagnetic, undecided", "vCPU_hours": 13, "longest_run": "Our DFT code, BLYP relaxation (28 atoms, 120 k-points, spin-polarised, 6 steps): 6.0 min on 16 vCPUs (Intel Xeon)"}, {"method": "PBE", "program": "our DFT code", "values": {"formation energy": -1.642}, "volume_above_measured_percent": 0.0, "magnetic_order": "antiferromagnetic", "vCPU_hours": 18, "longest_run": "Our DFT code, PBE single point with band energies (28 atoms, 280 k-points, bands at 240 k-points, spin-polarised): 6.1 min on 16 vCPUs (Intel Xeon)"}, {"method": "PBEsol", "program": "our DFT code", "values": {"formation energy": -1.664}, "volume_above_measured_percent": -5.8, "magnetic_order": "antiferromagnetic", "vCPU_hours": 19, "longest_run": "Our DFT code, PBEsol relaxation (28 atoms, 144 k-points, spin-polarised, 10 steps): 12 min on 16 vCPUs (Intel Xeon)", "notes_on_the_results": {"notes": ["Its formation energy is from hcp Fe (space group P6_3/mmc, antiferromagnetic in PBEsol, unlike the real metal; PBEsol puts this form 37 meV per atom lower than bcc Fe), Si (space group Fd-3m) and O₂ molecules."]}}, {"method": "revPBE", "program": "our DFT code", "values": {"formation energy": -1.535}, "volume_above_measured_percent": 3.0, "magnetic_order": "antiferromagnetic", "vCPU_hours": 16, "longest_run": "Our DFT code, revPBE relaxation (28 atoms, 120 k-points, spin-polarised, 12 steps): 6.6 min on 16 vCPUs (AMD EPYC)"}, {"method": "RPBE", "program": "our DFT code", "values": {"formation energy": -1.536}, "volume_above_measured_percent": 4.1, "magnetic_order": "antiferromagnetic", "vCPU_hours": 15, "longest_run": "Our DFT code, RPBE relaxation (28 atoms, 120 k-points, spin-polarised, 9 steps): 5.3 min on 16 vCPUs (AMD EPYC)"}], "GGAs with dispersion forces": [{"method": "BEEF-vdW", "program": "VASP 6.6.1", "values": {"formation energy": -1.715}, "volume_above_measured_percent": 2.9, "magnetic_order": "antiferromagnetic, undecided"}, {"method": "optB88-vdW", "program": "VASP 6.6.1", "values": {"formation energy": -1.855}, "volume_above_measured_percent": -1.4, "magnetic_order": "antiferromagnetic"}, {"method": "PBE+D3", "program": "our DFT code", "caution": "Some of these results are doubtful; see the notes after them.", "values": {"formation energy": -1.72}, "volume_above_measured_percent": -0.8, "magnetic_order": "antiferromagnetic", "vCPU_hours": 27, "longest_run": "Our DFT code, PBE+D3 relaxation (28 atoms, 120 k-points, spin-polarised, 20 steps): 22 min on 16 vCPUs (Intel Xeon)"}, {"method": "rev-vdW-DF2", "program": "VASP 6.6.1", "values": {"formation energy": -1.767}, "volume_above_measured_percent": -2.7, "magnetic_order": "antiferromagnetic"}, {"method": "revPBE+D3", "program": "our DFT code", "caution": "Some of these results are doubtful; see the notes after them.", "values": {"formation energy": -1.693}, "volume_above_measured_percent": -0.6, "magnetic_order": "antiferromagnetic", "vCPU_hours": 26, "longest_run": "Our DFT code, revPBE+D3 relaxation (28 atoms, 120 k-points, spin-polarised, 21 steps): 20 min on 16 vCPUs (Intel Xeon)"}, {"method": "rVV10", "program": "VASP 6.6.1", "values": {"formation energy": -1.785}, "volume_above_measured_percent": 0.6, "magnetic_order": "antiferromagnetic"}, {"method": "vdW-DF-cx", "program": "VASP 6.6.1", "values": {"formation energy": -1.721}, "volume_above_measured_percent": -4.2, "magnetic_order": "antiferromagnetic"}, {"method": "vdW-DF2", "program": "VASP 6.6.1", "values": {"formation energy": -1.921}, "volume_above_measured_percent": 8.6, "magnetic_order": "ferrimagnetic", "notes_on_the_results": {"notes": ["Its relaxed structure has space group P-1."]}}, {"method": "vdW-DF3-opt2", "program": "VASP 6.6.1", "values": {"formation energy": -1.793}, "volume_above_measured_percent": -3.3, "magnetic_order": "antiferromagnetic"}], "meta-GGAs": [{"method": "LAK", "program": "VASP 6.6.1", "values": {"formation energy": -2.088}, "volume_above_measured_percent": 1.9, "magnetic_order": "antiferromagnetic"}, {"method": "MS2", "program": "VASP 6.6.1", "values": {"formation energy": -1.818}, "volume_above_measured_percent": -14.3, "magnetic_order": "none"}, {"method": "r²SCAN", "program": "our DFT code", "values": {"formation energy": -2.009, "cohesive energy": 5.63}, "volume_above_measured_percent": -1.1, "magnetic_order": "antiferromagnetic", "vCPU_hours": 15, "longest_run": "Our DFT code, r²SCAN relaxation (28 atoms, 72 k-points, spin-polarised, 9 steps): 9.7 min on 32 vCPUs (AMD EPYC)"}, {"method": "r²SCAN", "program": "VASP 6.6.1", "values": {"formation energy": -2.015, "cohesive energy": 5.62}, "volume_above_measured_percent": -0.9, "magnetic_order": "antiferromagnetic"}, {"method": "r²SCAN+D3", "program": "our DFT code", "caution": "Some of these results are doubtful; see the notes after them.", "values": {"formation energy": -2.049}, "volume_above_measured_percent": -0.9, "magnetic_order": "antiferromagnetic", "vCPU_hours": 15, "longest_run": "Our DFT code, r²SCAN+D3 relaxation (28 atoms, 72 k-points, spin-polarised, 25 steps): 17 min on 16 vCPUs (Intel Xeon)"}, {"method": "r²SCAN+D4", "program": "our DFT code", "values": {"formation energy": -2.06}, "volume_above_measured_percent": -2.0, "magnetic_order": "antiferromagnetic", "vCPU_hours": 13, "longest_run": "Our DFT code, r²SCAN+D4 single point (28 atoms, 120 k-points, spin-polarised): 11 min on 16 vCPUs (Intel Xeon)"}, {"method": "r²SCAN+rVV10", "program": "our DFT code", "values": {"formation energy": -2.045, "cohesive energy": 5.77}, "volume_above_measured_percent": -2.1, "magnetic_order": "antiferromagnetic", "vCPU_hours": 35, "longest_run": "Our DFT code, r²SCAN+rVV10 relaxation (28 atoms, 72 k-points, spin-polarised, 12 steps): 30 min on 32 vCPUs (AMD EPYC)"}], "functionals with a Hubbard U": [{"method": "PBE+U", "program": "our DFT code", "is_fitted_to_such_measurements": true, "notes": ["The reference energies of O₂, F₂, Cl₂ and each metal with a U, and most values of U, were fitted to measured formation enthalpies, which may have included this crystal's."], "values": {"formation energy": -2.235}, "volume_above_measured_percent": 4.6, "magnetic_order": "antiferromagnetic", "vCPU_hours": 5.6, "longest_run": "Our DFT code, PBE+U single point (28 atoms, 36 k-points, spin-polarised): 4.5 min on 4 vCPUs (AMD EPYC)"}, {"method": "r²SCAN+U", "program": "our DFT code", "is_fitted_to_such_measurements": true, "notes": ["The reference energies of O₂, F₂, Cl₂ and each metal with a U, and most values of U, were fitted to measured formation enthalpies, which may have included this crystal's."], "values": {"formation energy": -2.203}, "volume_above_measured_percent": 0.9, "magnetic_order": "antiferromagnetic", "vCPU_hours": 8.0, "longest_run": "Our DFT code, r²SCAN+U relaxation (28 atoms, 36 k-points, spin-polarised, 7 steps): 5.7 min on 16 vCPUs (Intel Xeon)"}], "hybrid functionals": [{"method": "B3LYP", "program": "our DFT code", "values": {"formation energy": -2.231}, "volume_above_measured_percent": 2.9, "magnetic_order": "antiferromagnetic", "vCPU_hours": 62, "longest_run": "Our DFT code, B3LYP relaxation (28 atoms, 32 k-points, spin-polarised, 7 steps): 53 min on 16 vCPUs (AMD EPYC)"}, {"method": "HSE06", "program": "our DFT code", "values": {"formation energy": -2.173}, "volume_above_measured_percent": 0.2, "magnetic_order": "antiferromagnetic", "vCPU_hours": 47, "longest_run": "Our DFT code, HSE06 relaxation (28 atoms, 32 k-points, spin-polarised, 6 steps): 39 min on 16 vCPUs (AMD EPYC)"}, {"method": "HSE06+D3", "program": "our DFT code", "caution": "Some of these results are doubtful; see the notes after them.", "values": {"formation energy": -2.219}, "volume_above_measured_percent": -2.2, "magnetic_order": "antiferromagnetic", "vCPU_hours": 86, "longest_run": "Our DFT code, HSE06+D3 relaxation (28 atoms, 32 k-points, spin-polarised, 6 steps): 71 min on 16 vCPUs (AMD EPYC)"}, {"method": "HSEsol", "program": "our DFT code", "values": {"formation energy": -2.199}, "volume_above_measured_percent": -2.8, "magnetic_order": "antiferromagnetic", "vCPU_hours": 64, "longest_run": "Our DFT code, HSEsol relaxation (28 atoms, 32 k-points, spin-polarised, 7 steps): 64 min on 16 vCPUs (AMD EPYC)"}, {"method": "PBE0", "program": "our DFT code", "values": {"formation energy": -2.169}, "volume_above_measured_percent": 0.2, "magnetic_order": "antiferromagnetic, undecided", "vCPU_hours": 72, "longest_run": "Our DFT code, PBE0 single point (28 atoms, 32 k-points, spin-polarised): 65 min on 16 vCPUs (Intel Xeon)"}, {"method": "r²SCAN0", "program": "our DFT code", "values": {"formation energy": -2.418}, "volume_above_measured_percent": -1.4, "magnetic_order": "antiferromagnetic", "vCPU_hours": 64, "longest_run": "Our DFT code, r²SCAN0 relaxation (28 atoms, 32 k-points, spin-polarised, 5 steps): 49 min on 16 vCPUs (AMD EPYC)"}, {"method": "r²SCANh", "program": "our DFT code", "values": {"formation energy": -2.18}, "volume_above_measured_percent": -1.1, "magnetic_order": "antiferromagnetic", "vCPU_hours": 38, "longest_run": "Our DFT code, r²SCANh relaxation (28 atoms, 32 k-points, spin-polarised, 4 steps): 19 min on 16 vCPUs (AMD EPYC)"}]}, "without_a_value": [{"methods": ["AM05 in VASP"], "why": "It ran, and gave no value of this that we count. Its report says: Elemental O couldn't be calculated in AM05, so there is no formation energy."}, {"methods": ["optB86b-vdW in VASP"], "why": "It ran, and gave no value of this that we count. Its report says: Elemental Fe couldn't be calculated in optB86b-vdW, so there is no formation energy."}, {"methods": ["SCAN in VASP"], "why": "Our set-up doesn't run it."}, {"methods": ["revTPSS in VASP"], "why": "It gave no result. It was stopped before it finished."}, {"methods": ["OFR2 in VASP"], "why": "Our set-up doesn't run it."}], "notes_on_the_results": {"notes_on_several_methods": [{"methods": ["BLYP", "PBE", "PBEsol", "revPBE", "RPBE", "optB88-vdW", "PBE+D3", "rev-vdW-DF2", "revPBE+D3", "rVV10", "vdW-DF-cx", "vdW-DF3-opt2"], "note": "Its relaxed structure has space group Pmc2_1."}, {"methods": ["PBE+D3", "revPBE+D3", "r²SCAN+D3", "HSE06+D3"], "note": "D3's coefficients change steeply with this crystal's size, which may have given it a false cell, energy, modulus or magnetic order."}]}}